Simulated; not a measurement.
{"material": "amorphous Sn₅₀Al₃₁In₁₉ oxide", "family": "amorphous oxide semiconductors", "design": {"base": "Sn", "second": "Al", "second_percent": 31, "third": "In", "third_percent": 19, "fourth": null, "fourth_percent": 0}, "nominal_atomic_percent": {"Al": 11.27, "In": 6.91, "O": 63.64, "Sn": 18.18}, "method": "One cell of this glass, which learned potentials quenched from the melt and DFT then relaxed. One cell's values scatter about the glass's. Springs kept the hot anions from pairing. So fast a quench leaves more disorder than a real glass has, and the composition may really crystallise or unmix. VASP then calculated the cells in r²SCAN+rVV10 at one k-point, without spin. A cell counts as relaxed if no force is over 0.15 eV/Å. A learned potential proposes how the ions follow a strain or a field, and directions in which it slides are pinned. That can leave one cell's modulus a fifth too high. The moduli are Voigt's averages, an upper bound. Neighbours are counted within 1.32 times the cation's usual distance to its three nearest anions, and their means are over the cations. The mean bond length averages each kind of bond's median. The formation energy is from the elements' crystals and molecules, whose runs had their own cutoff and k-meshes, with no correction. The electrons' responses are plain r²SCAN's. The spectrum is of independent electrons on a finer mesh, with the empty bands raised by HSE06's shift. Tauc's line is fitted where α is 30,000 to 200,000 per cm, and no gap is given where it ends well below the cells' lowest transitions. The index is at 633 nm, from ε∞ in a finite field, with that spectrum's dispersion.", "check_against_measurements": {"summary": "Against measurements on dense films and bulk glasses of oxides and oxynitrides, this method's mean error, and its root-mean-square error in a change, were: density 1% low and 5% (45 cases); Young's modulus 18% low and 21% (29 cases); index 1% high and 3% (34 cases); dielectric constant κ 3% low and 37% (76 cases); Tauc gap 13% low and 23% (31 cases, and 1 with no value). Over amorphous materials of all sorts, they were 1% high and 2% for 50 bond lengths, and 1% high and 13% for 53 coordination numbers. No formation energy or thermal conductivity was compared.", "properties": {"density": {"bar": "met", "least_change_taken_as_resolved": "12%"}, "Young's modulus": {"bar": "missed, with an error in a change of 21% (23% among films), against a bar of 11% and 64% for predicting no change", "least_change_taken_as_resolved": "26%"}, "refractive index": {"bar": "missed, with an error in a change of 4.1% among films, against a bar of 3.5% and 19% for predicting no change", "least_change_taken_as_resolved": "7%"}, "dielectric constant κ": {"bar": "missed, with an error in a change of 37% (45% among films), against a bar of 15% and 90% for predicting no change", "least_change_taken_as_resolved": "57%"}, "mean bond length": {"bar": "missed, with an error in a change of 2.7% among films, against a bar of 2% and 22% for predicting no change", "least_change_taken_as_resolved": "4%"}, "mean coordination number": {"bar": "missed, with an error in a change of 13% (15% among films), against a bar of 10% and 69% for predicting no change", "least_change_taken_as_resolved": "17%"}}}, "atoms_in_the_cell": {"Al": 11, "In": 7, "O": 63, "Sn": 18}, "density_g_per_cm3": 5.868, "youngs_modulus_gpa": 126.164, "mean_coordination": 5.611, "mean_bond_length_angstrom": 2.032, "formation_energy_ev_per_atom": -2.134, "static_dielectric_constant": 13.668, "refractive_index": 1.988, "bulk_modulus_gpa": 105.107, "shear_modulus_gpa": 48.527, "electronic_dielectric_constant": 3.781, "hse06_gap_between_levels_at_gamma_ev": 2.552, "failures": [], "structure_from_the_learned_potential": {"cubic_cell_side_angstrom": 10.635, "positions_angstrom": {"Al": [[0.202, 5.084, 4.27], [9.375, 5.422, 8.586], [2.32, 8.74, 9.328], [9.094, 6.451, 2.827], [2.733, 9.236, 6.047], [1.639, 6.525, 0.805], [0.374, 0.742, 0.149], [8.266, 2.049, 3.468], [5.999, 9.404, 6.574], [6.611, 4.48, 2.218], [4.72, 4.578, 6.988]], "In": [[1.854, 5.331, 8.551], [5.52, 10.064, 9.534], [0.045, 7.564, 6.513], [9.179, 9.487, 9.445], [4.253, 7.224, 2.251], [9.442, 4.14, 0.983], [3.181, 0.248, 1.156]], "O": [[0.001, 9.438, 3.582], [6.668, 10.528, 5.227], [2.045, 8.651, 7.573], [5.551, 5.338, 8.589], [3.638, 9.496, 10.234], [9.788, 3.796, 5.064], [8.322, 8.124, 2.344], [10.017, 4.881, 2.763], [8.565, 4.362, 9.778], [6.117, 5.348, 6.123], [9.832, 9.245, 7.45], [5.433, 7.076, 0.373], [1.456, 10.36, 5.623], [0.851, 4.987, 0.068], [9.643, 10.272, 0.682], [10.356, 1.415, 6.582], [7.279, 2.704, 4.799], [1.774, 5.722, 3.534], [5.12, 0.372, 1.876], [4.777, 1.386, 10.132], [10.134, 6.842, 4.429], [10.096, 3.824, 7.959], [3.429, 5.824, 7.203], [5.752, 8.513, 3.157], [4.869, 2.844, 7.396], [2.953, 2.521, 2.034], [0.898, 9.808, 9.636], [0.055, 7.07, 1.657], [0.01, 2.499, 0.692], [9.98, 0.956, 9.122], [8.44, 5.807, 7.107], [5.509, 3.048, 2.756], [1.042, 5.139, 5.919], [6.913, 7.915, 6.014], [6.188, 0.214, 7.677], [7.949, 5.78, 1.494], [2.412, 7.972, 1.831], [1.823, 7.822, 5.234], [3.224, 5.518, 1.176], [7.552, 1.598, 10.24], [4.645, 1.457, 4.89], [1.757, 2.465, 4.539], [3.064, 10.343, 3.402], [6.037, 4.028, 0.54], [7.837, 5.7, 4.133], [2.061, 1.604, 10.21], [5.603, 5.753, 2.852], [3.937, 4.24, 5.222], [1.22, 0.385, 1.735], [3.314, 3.938, 9.761], [8.205, 7.034, 9.338], [0.124, 6.461, 8.268], [7.583, 2.886, 7.26], [5.673, 8.416, 8.126], [7.279, 9.326, 10.44], [4.18, 7.078, 4.505], [2.739, 0.505, 7.751], [7.464, 0.669, 2.632], [4.418, 9.436, 5.746], [7.92, 3.208, 2.162], [2.1, 3.339, 7.694], [2.27, 7.054, 9.848], [9.799, 1.173, 3.503]], "Sn": [[8.72, 2.519, 8.88], [2.816, 5.921, 5.275], [3.43, 2.084, 8.687], [7.98, 4.357, 5.754], [6.207, 1.93, 1.054], [1.047, 7.776, 3.289], [1.157, 0.597, 3.798], [5.085, 10.317, 3.869], [6.747, 6.778, 7.781], [4.71, 5.254, 10.428], [0.739, 0.043, 7.596], [6.177, 6.855, 4.463], [3.767, 2.877, 3.812], [0.629, 3.112, 6.363], [7.38, 7.477, 0.577], [6.2, 1.663, 6.264], [1.885, 3.358, 0.629], [9.024, 10.055, 2.507]]}}, "structure_relaxed_by_dft": {"cubic_cell_side_angstrom": 10.63, "positions_angstrom": {"Al": [[0.209, 5.077, 4.272], [9.375, 5.429, 8.594], [2.307, 8.73, 9.329], [9.093, 6.439, 2.83], [2.734, 9.24, 6.044], [1.639, 6.522, 0.806], [0.366, 0.728, 0.146], [8.256, 2.048, 3.465], [6.004, 9.4, 6.568], [6.608, 4.477, 2.213], [4.725, 4.573, 6.981]], "In": [[1.853, 5.335, 8.54], [5.513, 10.057, 9.526], [0.033, 7.558, 6.503], [9.156, 9.494, 9.436], [4.252, 7.227, 2.247], [9.433, 4.137, 0.985], [3.171, 0.227, 1.153]], "O": [[10.618, 9.43, 3.586], [6.677, 10.525, 5.223], [2.041, 8.659, 7.573], [5.546, 5.335, 8.583], [3.634, 9.485, 10.224], [9.791, 3.801, 5.08], [8.32, 8.111, 2.349], [10.016, 4.863, 2.769], [8.555, 4.367, 9.774], [6.119, 5.344, 6.116], [9.819, 9.238, 7.447], [5.434, 7.077, 0.366], [1.443, 10.353, 5.617], [0.847, 4.984, 0.072], [9.637, 10.243, 0.689], [10.345, 1.416, 6.591], [7.274, 2.711, 4.793], [1.78, 5.718, 3.534], [5.112, 0.368, 1.864], [4.782, 1.39, 10.114], [10.132, 6.832, 4.427], [10.106, 3.826, 7.97], [3.437, 5.822, 7.203], [5.761, 8.518, 3.151], [4.871, 2.84, 7.385], [2.934, 2.529, 2.038], [0.898, 9.809, 9.638], [0.056, 7.054, 1.664], [10.623, 2.49, 0.669], [9.965, 0.946, 9.123], [8.445, 5.804, 7.111], [5.492, 3.049, 2.746], [1.051, 5.144, 5.923], [6.921, 7.915, 6.011], [6.201, 0.212, 7.675], [7.947, 5.772, 1.498], [2.406, 7.984, 1.825], [1.829, 7.825, 5.23], [3.226, 5.533, 1.182], [7.552, 1.601, 10.243], [4.654, 1.462, 4.886], [1.754, 2.466, 4.543], [3.06, 10.34, 3.41], [6.03, 4.03, 0.537], [7.842, 5.701, 4.133], [2.059, 1.595, 10.201], [5.612, 5.755, 2.848], [3.939, 4.245, 5.22], [1.213, 0.389, 1.737], [3.312, 3.929, 9.769], [8.207, 7.025, 9.342], [0.128, 6.466, 8.263], [7.592, 2.882, 7.258], [5.675, 8.409, 8.117], [7.266, 9.32, 10.434], [4.188, 7.078, 4.499], [2.737, 0.515, 7.728], [7.448, 0.667, 2.636], [4.422, 9.432, 5.746], [7.91, 3.203, 2.158], [2.113, 3.342, 7.69], [2.268, 7.046, 9.842], [9.791, 1.178, 3.507]], "Sn": [[8.724, 2.524, 8.887], [2.823, 5.93, 5.276], [3.432, 2.082, 8.68], [7.982, 4.361, 5.749], [6.191, 1.936, 1.045], [1.05, 7.779, 3.288], [1.15, 0.596, 3.797], [5.089, 10.321, 3.86], [6.748, 6.771, 7.778], [4.702, 5.256, 10.421], [0.739, 0.036, 7.591], [6.186, 6.86, 4.454], [3.762, 2.878, 3.814], [0.635, 3.108, 6.37], [7.376, 7.472, 0.582], [6.21, 1.661, 6.263], [1.87, 3.343, 0.619], [9.006, 10.047, 2.514]]}}, "run_times": ["melt and quench on the learned potential PET-MAD-S 1.6 (with VASP's single points, to correct its pressure), 6 runs (99 atoms): 1,876 to 4,034 s each on 16 vCPUs (AMD EPYC, Intel Xeon).", "r²SCAN+rVV10 relaxation in VASP, 6 runs (99 atoms): 344 to 1,403 s each on 16 vCPUs (AMD EPYC).", "r²SCAN response to a field in VASP, 4 runs (99 atoms): 2,293 to 3,090 s each on 16 vCPUs (AMD EPYC).", "r²SCAN+rVV10 force constants in VASP, 4 runs (99 atoms): 1,146 to 1,672 s each on 16 vCPUs (AMD EPYC).", "r²SCAN+rVV10 elastic constants in VASP, 6 runs (99 atoms): 1,008 to 1,868 s each on 16 vCPUs (AMD EPYC).", "HSE06 levels in VASP, 4 runs (99 atoms): 242 to 303 s each on 16 vCPUs (AMD EPYC).", "r²SCAN optical spectrum in VASP, 4 runs (99 atoms): 1,478 to 4,275 s each on 16 vCPUs (AMD EPYC)."]}